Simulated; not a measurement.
{"material": "amorphous Zn₀.₆Hf₀.₄O₁.₄ on Si", "family": "amorphous insulators on silicon, germanium and other cubic channels", "design": {"channel": "Si", "host": "Zn", "guest": "Hf", "share": 0.4, "nitrogen": 0}, "what": "one periodic stack of amorphous Zn₀.₆Hf₀.₄O₁.₄ and Si(001), with two interfaces", "formula": "Hf22Zn33O93Si88", "method": "A stack is periodic, with two abrupt interfaces on Si(001), and has no native oxide, interlayer, hydrogen or fixed charge. The insulator has just enough extra anions to take the electrons of the faces' cut bonds. The insulator was melted and quenched between the faces by the learned potential PET-MAD, with every mass set to 25 u, under restraints that keep the channel whole, its back bonds free of anions, the anions apart and the film unpolarised. Then r²SCAN relaxed it for up to about eight steps at one k-point, with the channel's inner planes held, and lined up the two sides by the potentials at their atoms. The insulator's edges are medians over 6 cells of the glass alone, which PET-MAD quenched and r²SCAN relaxed. They are from PBE0 with 1/ε∞ of exact exchange, in one snapshot of PET-MAD's zero-point and 300 K vibrations. The channel's edges are HSE06's at r²SCAN's lattice, with the valence edge raised as spin–orbit coupling raises r²SCAN's. The code is our DFT code, but for the channel's lattice and spin–orbit shift and the glass's ε∞, which are VASP's.", "check_against_measurements": {"summary": "This method failed its check, against internal photoemission from one group on 12 channels and photoemission from seven groups on silicon. Between channels, a change in the insulator's conduction edge over the channel's valence edge was 0.68 eV off (root mean square), where 0.5 was allowed and predicting no change gives 0.70. A change of insulator was 0.69 eV off for electrons, against 0.64, and 0.87 for holes, against 0.92. Without silica, both were about twice as far off as predicting no change. Against internal photoemission, the conduction edges of insulators other than silica lay 0.5 eV too low on silicon, on average, and 0.5 eV too high on germanium. Barriers for holes were 0.7 eV too high on average, and Al₂O₃'s and HfO₂'s on silicon 0.9 to 2.3 eV too high. Nine of the alloy channels weren't compared, SiGe among them. The channel's gap, which the barrier for electrons subtracts, is unchecked, as are the density, the permittivity and the bonds.", "properties": {}}, "caveats": ["The potential feels no long-range field, and it sets where the ions near the interface end up, and so the interface's dipole. Melting eight pairs again in r²SCAN moved their mean barriers by up to 0.7 eV, and the standard errors leave that out.", "A stack has a gap if r²SCAN gives it over 0.3 eV at its one k-point. The others are averaged in, and the mean is unsound if they are the majority.", "By our own rule, a cell is partly crystallised if its cations' strongest Bragg peak is over half a perfect crystal's. Glassy ones have 0.15 to 0.4 of it, and some lie between.", "The hybrid's gaps of these glasses can miss those of real films by about 2 eV either way. Silica's is 9.9 eV against a measured 8.9 (Afanas'ev and Stesmans, 2000)."], "this_stack": {"electron_barrier_ev": 0.433, "hole_barrier_ev": 3.064, "r2scan_gap_at_one_k_point_ev": 1.068}, "mean_of_all_stacks": {"electron_barrier_ev": 0.155, "hole_barrier_ev": 3.345, "percent_with_a_gap": 100.0}, "partly_crystallised": false, "strongest_bragg_peak_of_the_cations": 0.198, "mean_atom_of_the_channel_faces": {"bonds_to_insulator_anions": 2.0, "bonds_to_insulator_cations": 0.0, "bonds_along_the_face": 0.0, "share_with_under_four_bonds": 0.0}, "largest_force_left_ev_angstrom": 0.091, "quench_ps": 14.7, "structure_from_learned_potential": {"lattice_angstrom": [[10.88, 0.0, 0.0], [0.0, 10.88, 0.0], [0.0, 0.0, 31.996]], "sites_fractional": [["Si", 0.9827, 0.9887, 0.4267], ["Si", 0.2726, 0.2783, 0.4313], ["Si", 0.9812, 0.5147, 0.4258], ["Si", 0.3022, 0.7864, 0.4276], ["Si", 0.4959, 0.9984, 0.414], ["Si", 0.704, 0.195, 0.4277], ["Si", 0.489, 0.4779, 0.4229], ["Si", 0.7733, 0.7809, 0.4291], ["Si", 0.1176, 0.3781, 0.3886], ["Si", 0.3642, 0.1348, 0.3819], ["Si", 0.1317, 0.8758, 0.3877], ["Si", 0.3792, 0.6261, 0.3832], ["Si", 0.626, 0.361, 0.3841], ["Si", 0.8676, 0.1195, 0.3838], ["Si", 0.6311, 0.8704, 0.3802], ["Si", 0.8657, 0.6343, 0.3815], ["Si", 0.9985, 0.25, 0.343], ["Si", 0.2453, 0.0006, 0.341], ["Si", 0.0044, 0.7525, 0.3417], ["Si", 0.2449, 0.5001, 0.3425], ["Si", 0.4976, 0.2494, 0.3393], ["Si", 0.7507, 0.9991, 0.3385], ["Si", 0.5024, 0.7465, 0.3393], ["Si", 0.7466, 0.4973, 0.3414], ["Si", 0.125, 0.125, 0.2975], ["Si", 0.375, 0.375, 0.2975], ["Si", 0.125, 0.625, 0.2975], ["Si", 0.375, 0.875, 0.2975], ["Si", 0.625, 0.125, 0.2975], ["Si", 0.875, 0.375, 0.2975], ["Si", 0.625, 0.625, 0.2975], ["Si", 0.875, 0.875, 0.2975], ["Si", 0.0, 0.0, 0.255], ["Si", 0.25, 0.25, 0.255], ["Si", 0.0, 0.5, 0.255], ["Si", 0.25, 0.75, 0.255], ["Si", 0.5, 0.0, 0.255], ["Si", 0.75, 0.25, 0.255], ["Si", 0.5, 0.5, 0.255], ["Si", 0.75, 0.75, 0.255], ["Si", 0.125, 0.375, 0.2125], ["Si", 0.375, 0.125, 0.2125], ["Si", 0.125, 0.875, 0.2125], ["Si", 0.375, 0.625, 0.2125], ["Si", 0.625, 0.375, 0.2125], ["Si", 0.875, 0.125, 0.2125], ["Si", 0.625, 0.875, 0.2125], ["Si", 0.875, 0.625, 0.2125], ["Si", 0.0, 0.25, 0.17], ["Si", 0.25, 0.0, 0.17], ["Si", 0.0, 0.75, 0.17], ["Si", 0.25, 0.5, 0.17], ["Si", 0.5, 0.25, 0.17], ["Si", 0.75, 0.0, 0.17], ["Si", 0.5, 0.75, 0.17], ["Si", 0.75, 0.5, 0.17], ["Si", 0.125, 0.125, 0.1275], ["Si", 0.375, 0.375, 0.1275], ["Si", 0.125, 0.625, 0.1275], ["Si", 0.375, 0.875, 0.1275], ["Si", 0.625, 0.125, 0.1275], ["Si", 0.875, 0.375, 0.1275], ["Si", 0.625, 0.625, 0.1275], ["Si", 0.875, 0.875, 0.1275], ["Si", 0.9964, 0.0075, 0.0834], ["Si", 0.2446, 0.2528, 0.0859], ["Si", 0.0018, 0.5003, 0.0852], ["Si", 0.2492, 0.7469, 0.0843], ["Si", 0.5038, 0.9991, 0.086], ["Si", 0.7484, 0.2511, 0.0819], ["Si", 0.5014, 0.5012, 0.0818], ["Si", 0.747, 0.7496, 0.0855], ["Si", 0.1208, 0.3737, 0.041], ["Si", 0.3756, 0.1278, 0.0476], ["Si", 0.1186, 0.8722, 0.0443], ["Si", 0.3727, 0.626, 0.0383], ["Si", 0.6264, 0.3761, 0.0366], ["Si", 0.8747, 0.1325, 0.0361], ["Si", 0.6243, 0.8736, 0.042], ["Si", 0.8778, 0.6288, 0.0449], ["Si", 0.9804, 0.2832, 0.9922], ["Si", 0.2659, 0.9837, 0.0089], ["Si", 0.9774, 0.7704, 0.0001], ["Si", 0.265, 0.4741, 0.9988], ["Si", 0.4733, 0.2593, 0.9994], ["Si", 0.7667, 0.9776, 0.9989], ["Si", 0.4742, 0.7797, 0.9978], ["Si", 0.774, 0.499, 0.9989], ["O", 0.7522, 0.955, 0.5192], ["O", 0.058, 0.4227, 0.7027], ["O", 0.3662, 0.5439, 0.62], ["O", 0.264, 0.5616, 0.759], ["O", 0.0028, 0.3007, 0.8618], ["O", 0.0995, 0.5055, 0.6126], ["O", 0.5086, 0.1371, 0.7943], ["Zn", 0.3339, 0.8163, 0.5609], ["O", 0.1764, 0.9899, 0.6542], ["O", 0.7489, 0.7844, 0.6763], ["Zn", 0.6389, 0.8269, 0.5294], ["O", 0.4351, 0.4897, 0.8928], ["O", 0.7935, 0.1603, 0.79], ["O", 0.005, 0.4644, 0.784], ["Hf", 0.776, 0.6301, 0.8996], ["Hf", 0.51, 0.1764, 0.7319], ["Hf", 0.3482, 0.0706, 0.9223], ["O", 0.4923, 0.184, 0.9552], ["Zn", 0.1174, 0.9359, 0.5983], ["Zn", 0.4293, 0.4803, 0.7556], ["Zn", 0.0098, 0.3861, 0.6463], ["O", 0.1082, 0.1282, 0.7375], ["O", 0.6962, 0.0088, 0.9556], ["O", 0.7425, 0.2251, 0.4757], ["Zn", 0.2384, 0.2225, 0.7562], ["Hf", 0.427, 0.6688, 0.8956], ["O", 0.4942, 0.1719, 0.5328], ["Zn", 0.1287, 0.0135, 0.5092], ["Zn", 0.1242, 0.3872, 0.8248], ["Hf", 0.8917, 0.3617, 0.9067], ["O", 0.8623, 0.0649, 0.6457], ["O", 0.8777, 0.458, 0.4582], ["O", 0.4379, 0.0734, 0.6156], ["O", 0.9511, 0.5517, 0.8929], ["O", 0.9886, 0.0282, 0.9013], ["O", 0.0214, 0.7907, 0.8533], ["O", 0.8011, 0.8167, 0.9019], ["O", 0.7989, 0.6509, 0.8314], ["Hf", 0.6646, 0.0328, 0.8008], ["Zn", 0.854, 0.3341, 0.5017], ["O", 0.5564, 0.3475, 0.6086], ["O", 0.1908, 0.6648, 0.6823], ["Zn", 0.9614, 0.5154, 0.5606], ["O", 0.7739, 0.2346, 0.9206], ["O", 0.4046, 0.8979, 0.4387], ["O", 0.115, 0.4842, 0.5248], ["O", 0.493, 0.7411, 0.5416], ["Zn", 0.1141, 0.6142, 0.9196], ["O", 0.418, 0.7035, 0.8339], ["O", 0.0254, 0.056, 0.8234], ["Hf", 0.8998, 0.8545, 0.5449], ["O", 0.609, 0.6919, 0.8767], ["O", 0.0255, 0.2638, 0.9444], ["Zn", 0.9546, 0.344, 0.7447], ["O", 0.3714, 0.3672, 0.9856], ["O", 0.8784, 0.3984, 0.9794], ["Zn", 0.5377, 0.8876, 0.7377], ["O", 0.0741, 0.6117, 0.4473], ["O", 0.956, 0.6661, 0.6945], ["O", 0.5548, 0.5434, 0.4629], ["O", 0.5487, 0.5099, 0.8011], ["O", 0.7505, 0.8155, 0.5844], ["O", 0.0536, 0.2094, 0.6337], ["Zn", 0.5018, 0.5879, 0.5783], ["O", 0.8375, 0.3161, 0.6334], ["O", 0.3836, 0.3114, 0.7436], ["O", 0.902, 0.2015, 0.7169], ["O", 0.8813, 0.8816, 0.44], ["O", 0.0375, 0.0714, 0.464], ["Zn", 0.5317, 0.4207, 0.6621], ["O", 0.8645, 0.5428, 0.611], ["Zn", 0.7585, 0.6793, 0.6216], ["Hf", 0.6153, 0.6821, 0.8112], ["Hf", 0.36, 0.9685, 0.6574], ["O", 0.9363, 0.6714, 0.5311], ["O", 0.2856, 0.7227, 0.474], ["Hf", 0.1013, 0.1433, 0.8733], ["O", 0.2448, 0.9795, 0.5549], ["O", 0.516, 0.7448, 0.95], ["O", 0.7067, 0.695, 0.7521], ["Hf", 0.0966, 0.5815, 0.7296], ["Zn", 0.5771, 0.4186, 0.8577], ["O", 0.228, 0.2441, 0.8176], ["Zn", 0.2856, 0.6157, 0.8145], ["Zn", 0.8282, 0.8972, 0.6365], ["O", 0.5765, 0.8615, 0.7956], ["O", 0.152, 0.5534, 0.846], ["O", 0.4506, 0.8197, 0.6933], ["O", 0.7352, 0.5798, 0.9587], ["Zn", 0.633, 0.8662, 0.9192], ["O", 0.6237, 0.5646, 0.6211], ["O", 0.9805, 0.0225, 0.564], ["O", 0.4874, 0.5577, 0.6992], ["O", 0.7226, 0.7301, 0.4741], ["Zn", 0.3213, 0.3821, 0.9187], ["Zn", 0.7648, 0.2105, 0.6789], ["Hf", 0.7253, 0.414, 0.5946], ["O", 0.2708, 0.2257, 0.9002], ["O", 0.9454, 0.9473, 0.7171], ["Zn", 0.1701, 0.8492, 0.8778], ["Hf", 0.9103, 0.1734, 0.5917], ["Hf", 0.8927, 0.9299, 0.8622], ["O", 0.9872, 0.8152, 0.6077], ["O", 0.5936, 0.0909, 0.4397], ["Hf", 0.2458, 0.4876, 0.5739], ["O", 0.7211, 0.0272, 0.8626], ["O", 0.3856, 0.0669, 0.7091], ["Hf", 0.1113, 0.6731, 0.5047], ["Hf", 0.9351, 0.0684, 0.7697], ["O", 0.2305, 0.6711, 0.5546], ["O", 0.2561, 0.7251, 0.9056], ["O", 0.6386, 0.0341, 0.7342], ["O", 0.374, 0.8915, 0.9897], ["Zn", 0.6672, 0.1125, 0.517], ["Zn", 0.6231, 0.6732, 0.6991], ["Zn", 0.1282, 0.3002, 0.519], ["O", 0.2405, 0.006, 0.8764], ["O", 0.0039, 0.7047, 0.7703], ["O", 0.8364, 0.9177, 0.7926], ["O", 0.9683, 0.2915, 0.5454], ["Zn", 0.4143, 0.3221, 0.5151], ["O", 0.5011, 0.9856, 0.9038], ["O", 0.2164, 0.498, 0.9513], ["O", 0.75, 0.4574, 0.5348], ["O", 0.0626, 0.8497, 0.5099], ["O", 0.8727, 0.8746, 0.9902], ["O", 0.3463, 0.8092, 0.6225], ["O", 0.7377, 0.4507, 0.8817], ["O", 0.5332, 0.2464, 0.8702], ["Hf", 0.3581, 0.6705, 0.6646], ["O", 0.2229, 0.0537, 0.9667], ["Hf", 0.9814, 0.6239, 0.827], ["Zn", 0.0248, 0.6586, 0.6367], ["Hf", 0.8661, 0.7818, 0.7321], ["Zn", 0.4295, 0.6317, 0.4958], ["Zn", 0.3962, 0.2182, 0.8336], ["Zn", 0.5621, 0.1802, 0.5924], ["Zn", 0.3356, 0.1311, 0.5654], ["Hf", 0.0341, 0.0878, 0.6807], ["O", 0.4091, 0.4912, 0.5347], ["O", 0.0288, 0.7104, 0.9592], ["O", 0.265, 0.2985, 0.5624], ["O", 0.7336, 0.2006, 0.5712], ["O", 0.241, 0.2341, 0.4788], ["O", 0.6102, 0.2816, 0.6933], ["Hf", 0.6339, 0.1342, 0.9079], ["O", 0.3874, 0.3779, 0.4437], ["Zn", 0.732, 0.5555, 0.4838]]}, "structure_after_r2scan": {"lattice_angstrom": [[10.88, 0.0, 0.0], [0.0, 10.88, 0.0], [0.0, 0.0, 31.996]], "sites_fractional": [["Si", 0.9872, 0.9875, 0.4269], ["Si", 0.2762, 0.28, 0.4298], ["Si", 0.9837, 0.5121, 0.4256], ["Si", 0.3058, 0.7856, 0.4273], ["Si", 0.4974, 0.9983, 0.4137], ["Si", 0.7066, 0.1938, 0.4276], ["Si", 0.4932, 0.4792, 0.4215], ["Si", 0.7766, 0.7805, 0.4293], ["Si", 0.1188, 0.3768, 0.3885], ["Si", 0.3657, 0.1345, 0.3817], ["Si", 0.1346, 0.8744, 0.3881], ["Si", 0.3819, 0.6271, 0.3827], ["Si", 0.6293, 0.36, 0.384], ["Si", 0.8703, 0.1186, 0.3844], ["Si", 0.6332, 0.8699, 0.3808], ["Si", 0.8682, 0.6335, 0.382], ["Si", 0.9988, 0.2496, 0.3427], ["Si", 0.2461, 0.0003, 0.3408], ["Si", 0.0054, 0.753, 0.3417], ["Si", 0.246, 0.5005, 0.3424], ["Si", 0.4987, 0.2498, 0.3391], ["Si", 0.7517, 0.9992, 0.3388], ["Si", 0.5043, 0.7481, 0.339], ["Si", 0.7483, 0.498, 0.3412], ["Si", 0.125, 0.125, 0.2975], ["Si", 0.375, 0.375, 0.2975], ["Si", 0.125, 0.625, 0.2975], ["Si", 0.375, 0.875, 0.2975], ["Si", 0.625, 0.125, 0.2975], ["Si", 0.875, 0.375, 0.2975], ["Si", 0.625, 0.625, 0.2975], ["Si", 0.875, 0.875, 0.2975], ["Si", 0.0, 0.0, 0.255], ["Si", 0.25, 0.25, 0.255], ["Si", 0.0, 0.5, 0.255], ["Si", 0.25, 0.75, 0.255], ["Si", 0.5, 0.0, 0.255], ["Si", 0.75, 0.25, 0.255], ["Si", 0.5, 0.5, 0.255], ["Si", 0.75, 0.75, 0.255], ["Si", 0.125, 0.375, 0.2125], ["Si", 0.375, 0.125, 0.2125], ["Si", 0.125, 0.875, 0.2125], ["Si", 0.375, 0.625, 0.2125], ["Si", 0.625, 0.375, 0.2125], ["Si", 0.875, 0.125, 0.2125], ["Si", 0.625, 0.875, 0.2125], ["Si", 0.875, 0.625, 0.2125], ["Si", 0.0, 0.25, 0.17], ["Si", 0.25, 0.0, 0.17], ["Si", 0.0, 0.75, 0.17], ["Si", 0.25, 0.5, 0.17], ["Si", 0.5, 0.25, 0.17], ["Si", 0.75, 0.0, 0.17], ["Si", 0.5, 0.75, 0.17], ["Si", 0.75, 0.5, 0.17], ["Si", 0.125, 0.125, 0.1275], ["Si", 0.375, 0.375, 0.1275], ["Si", 0.125, 0.625, 0.1275], ["Si", 0.375, 0.875, 0.1275], ["Si", 0.625, 0.125, 0.1275], ["Si", 0.875, 0.375, 0.1275], ["Si", 0.625, 0.625, 0.1275], ["Si", 0.875, 0.875, 0.1275], ["Si", 0.996, 0.0068, 0.084], ["Si", 0.2461, 0.2518, 0.0865], ["Si", 0.0022, 0.5, 0.0846], ["Si", 0.2485, 0.7471, 0.0844], ["Si", 0.5052, 0.9979, 0.0865], ["Si", 0.7484, 0.251, 0.0826], ["Si", 0.5004, 0.5022, 0.0815], ["Si", 0.7496, 0.7472, 0.0842], ["Si", 0.1211, 0.3693, 0.0411], ["Si", 0.3793, 0.1288, 0.0487], ["Si", 0.1194, 0.874, 0.0445], ["Si", 0.3692, 0.6272, 0.0373], ["Si", 0.6273, 0.3752, 0.0369], ["Si", 0.8722, 0.1298, 0.037], ["Si", 0.6219, 0.8718, 0.0416], ["Si", 0.8843, 0.6291, 0.0418], ["Si", 0.9809, 0.2743, 0.9933], ["Si", 0.2649, 0.9908, 0.0106], ["Si", 0.9833, 0.778, 0.9973], ["Si", 0.2628, 0.4705, 0.9988], ["Si", 0.4736, 0.2596, 0.9999], ["Si", 0.7642, 0.9765, 0.9994], ["Si", 0.4678, 0.7846, 0.9972], ["Si", 0.7774, 0.4932, 0.9992], ["O", 0.7574, 0.9502, 0.521], ["O", 0.0613, 0.4199, 0.7045], ["O", 0.3695, 0.5405, 0.6197], ["O", 0.2654, 0.5646, 0.7601], ["O", 0.0072, 0.2988, 0.8668], ["O", 0.1047, 0.5016, 0.6134], ["O", 0.52, 0.1532, 0.7935], ["Zn", 0.3393, 0.8107, 0.5612], ["O", 0.1839, 0.9875, 0.6561], ["O", 0.7559, 0.783, 0.6767], ["Zn", 0.6458, 0.8186, 0.5296], ["O", 0.4274, 0.4904, 0.8922], ["O", 0.8039, 0.1632, 0.7908], ["O", 0.006, 0.4646, 0.7858], ["Hf", 0.7689, 0.6291, 0.8998], ["Hf", 0.5169, 0.1798, 0.7313], ["Hf", 0.3448, 0.0625, 0.9247], ["O", 0.4917, 0.1843, 0.9557], ["Zn", 0.124, 0.9326, 0.6], ["Zn", 0.4281, 0.4798, 0.7555], ["Zn", 0.0162, 0.3817, 0.6477], ["O", 0.1182, 0.1256, 0.7407], ["O", 0.6926, 0.0099, 0.9563], ["O", 0.7459, 0.2218, 0.4759], ["Zn", 0.2425, 0.238, 0.7534], ["Hf", 0.4199, 0.6703, 0.8949], ["O", 0.4982, 0.1676, 0.5336], ["Zn", 0.1326, 0.0071, 0.5102], ["Zn", 0.1213, 0.3839, 0.829], ["Hf", 0.8862, 0.3647, 0.9077], ["O", 0.8701, 0.0596, 0.6475], ["O", 0.8808, 0.4554, 0.4585], ["O", 0.4429, 0.0709, 0.6175], ["O", 0.946, 0.5525, 0.8957], ["O", 0.98, 0.001, 0.911], ["O", 0.0122, 0.7875, 0.8572], ["O", 0.7896, 0.8146, 0.9031], ["O", 0.7952, 0.6513, 0.8323], ["Hf", 0.6712, 0.0383, 0.8003], ["Zn", 0.8575, 0.3313, 0.502], ["O", 0.5631, 0.3417, 0.6115], ["O", 0.1943, 0.6572, 0.6828], ["Zn", 0.9669, 0.5139, 0.5624], ["O", 0.7731, 0.2337, 0.9214], ["O", 0.4059, 0.8988, 0.4389], ["O", 0.1181, 0.4799, 0.5254], ["O", 0.498, 0.7349, 0.5416], ["Zn", 0.1163, 0.6039, 0.9175], ["O", 0.4159, 0.7056, 0.8331], ["O", 0.0144, 0.0642, 0.8337], ["Hf", 0.906, 0.849, 0.5459], ["O", 0.6037, 0.6857, 0.8764], ["O", 0.0226, 0.2446, 0.9451], ["Zn", 0.9554, 0.3437, 0.7469], ["O", 0.3726, 0.3677, 0.9854], ["O", 0.8843, 0.3934, 0.9791], ["Zn", 0.5185, 0.9056, 0.7408], ["O", 0.077, 0.6082, 0.4476], ["O", 0.9604, 0.6653, 0.6959], ["O", 0.5583, 0.5429, 0.4622], ["O", 0.547, 0.5126, 0.8007], ["O", 0.7578, 0.8085, 0.5856], ["O", 0.0594, 0.2048, 0.6358], ["Zn", 0.5051, 0.5801, 0.5776], ["O", 0.8442, 0.3113, 0.634], ["O", 0.3883, 0.3158, 0.7336], ["O", 0.9124, 0.1983, 0.719], ["O", 0.8839, 0.8819, 0.4404], ["O", 0.0442, 0.0683, 0.4648], ["Zn", 0.5412, 0.4203, 0.6643], ["O", 0.868, 0.5361, 0.6121], ["Zn", 0.7634, 0.6731, 0.6242], ["Hf", 0.6109, 0.6858, 0.8114], ["Hf", 0.3666, 0.9626, 0.658], ["O", 0.9418, 0.6667, 0.5322], ["O", 0.2889, 0.7205, 0.4738], ["Hf", 0.0854, 0.136, 0.8899], ["O", 0.25, 0.9745, 0.556], ["O", 0.5112, 0.7458, 0.9497], ["O", 0.7085, 0.6999, 0.7537], ["Hf", 0.0973, 0.5793, 0.7317], ["Zn", 0.5737, 0.423, 0.8574], ["O", 0.251, 0.2786, 0.8117], ["Zn", 0.2785, 0.6192, 0.8163], ["Zn", 0.8318, 0.8943, 0.6359], ["O", 0.5757, 0.8689, 0.7964], ["O", 0.1473, 0.5544, 0.8491], ["O", 0.4593, 0.8126, 0.6941], ["O", 0.7347, 0.5687, 0.9582], ["Zn", 0.6259, 0.8678, 0.9208], ["O", 0.6283, 0.5598, 0.6196], ["O", 0.9871, 0.0167, 0.5657], ["O", 0.4927, 0.559, 0.6994], ["O", 0.7281, 0.728, 0.4746], ["Zn", 0.3225, 0.3755, 0.9189], ["Zn", 0.7755, 0.2059, 0.6805], ["Hf", 0.7298, 0.4093, 0.5951], ["O", 0.2702, 0.2185, 0.9002], ["O", 0.954, 0.9466, 0.7208], ["Zn", 0.1234, 0.8488, 0.906], ["Hf", 0.9174, 0.1693, 0.593], ["Hf", 0.8874, 0.9262, 0.8642], ["O", 0.9955, 0.8103, 0.6088], ["O", 0.5952, 0.0909, 0.4394], ["Hf", 0.25, 0.4816, 0.574], ["O", 0.7204, 0.0312, 0.8628], ["O", 0.401, 0.0499, 0.7121], ["Hf", 0.1162, 0.6682, 0.5046], ["Hf", 0.9475, 0.0687, 0.775], ["O", 0.2368, 0.6654, 0.5546], ["O", 0.2533, 0.7238, 0.9075], ["O", 0.646, 0.0367, 0.7348], ["O", 0.3704, 0.9005, 0.9866], ["Zn", 0.6733, 0.1087, 0.5178], ["Zn", 0.6166, 0.6923, 0.7021], ["Zn", 0.1309, 0.2965, 0.5187], ["O", 0.2178, 0.9942, 0.8878], ["O", 0.0045, 0.7046, 0.772], ["O", 0.841, 0.9207, 0.7949], ["O", 0.9723, 0.2849, 0.5457], ["Zn", 0.4107, 0.3133, 0.514], ["O", 0.4983, 0.9861, 0.9028], ["O", 0.2079, 0.4877, 0.9515], ["O", 0.7523, 0.4525, 0.535], ["O", 0.0663, 0.8445, 0.5102], ["O", 0.8706, 0.8745, 0.9896], ["O", 0.3521, 0.805, 0.6234], ["O", 0.737, 0.4483, 0.8803], ["O", 0.5346, 0.2508, 0.8714], ["Hf", 0.3618, 0.6636, 0.665], ["O", 0.2166, 0.0674, 0.9704], ["Hf", 0.9783, 0.6263, 0.8289], ["Zn", 0.0349, 0.6562, 0.6387], ["Hf", 0.8695, 0.7824, 0.7331], ["Zn", 0.4319, 0.6269, 0.4955], ["Zn", 0.4017, 0.2313, 0.8338], ["Zn", 0.5672, 0.177, 0.5928], ["Zn", 0.3411, 0.1261, 0.5666], ["Hf", 0.0402, 0.0844, 0.6839], ["O", 0.412, 0.4842, 0.5342], ["O", 0.0438, 0.7412, 0.9531], ["O", 0.2673, 0.2922, 0.5631], ["O", 0.74, 0.1936, 0.5724], ["O", 0.2494, 0.2392, 0.4786], ["O", 0.6255, 0.2839, 0.6955], ["Hf", 0.6315, 0.1355, 0.9085], ["O", 0.3893, 0.3808, 0.4411], ["Zn", 0.7357, 0.5517, 0.4835]]}, "definitions": "The barrier for holes is the channel's valence edge less the insulator's, and that for electrons is the insulator's conduction edge less the channel's. By our own rule, the glass's valence edge passes over one filled level for every 20 anions, which in oxides usually puts it 0.2 to 0.7 eV under the highest, and with nitrogen can put it further. Its conduction edge passes over up to as many empty levels that are spread over fewer than ten atoms.", "run_times": ["r²SCAN and HSE06 on the channel's crystal in our DFT code (8 atoms): 26 s on 16 vCPUs (Intel Xeon).", "melt, quench and vibrations of the glass with PET-MAD, 6 runs (120 atoms): 1,424 to 3,411 s each on 4 vCPUs (AMD EPYC, Intel Xeon).", "r²SCAN relaxation of the glass in our DFT code, 6 runs (120 atoms): 256 to 557 s each on 16 vCPUs (AMD EPYC, Intel Xeon).", "levels of the glass in our DFT code, once with HSE06 and twice with dielectric-dependent PBE0, 6 runs (120 atoms): 662 to 1,218 s each on 16 vCPUs (AMD EPYC, Intel Xeon).", "melt and quench of the insulator on the channel with PET-MAD, 10 runs (236 atoms): 957 to 4,387 s each on 16 vCPUs (AMD EPYC, Intel Xeon).", "r²SCAN relaxation of the stack in our DFT code, 10 runs (236 atoms): 171 to 645 s each on 16 vCPUs (AMD EPYC, Intel Xeon)."]}